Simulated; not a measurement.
{"formula": "Ti2MoMn", "space_group": "P4/mmm", "property": "magnetic ground state among collinear orders", "method": {"name": "r²SCAN", "program": "dft", "known_error": "On metals of V to Ni other than oxides and halides in our tests, it told rightly whether a magnet has a net moment or is an antiferromagnet in 82 of 96, made strong magnets' net moments 14% too large on average, and gave moments to 13 of 22 that have no magnetic order. Its competing phases and elements may have used any of our builds. Put on one zero, their energies agreed within 0.13 meV per atom in nine of ten, but about one magnetic run in fifty ended in another state."}, "notes": ["The moments are spins alone, and a site's is that within a sphere whose radius is about 0.4 of its atom's shortest bond.", "Plain r²SCAN's moments in the antiferromagnetic metals that we tested were about right where the measured ones are large, but 1 to 2 μB too high where those are about 2 μB or less. Plain r²SCAN also gives moments, small or large, to many metals that have no magnetic order."], "caution": "Some of these results are doubtful; see the notes after them.", "values": {"magnetic_order": "antiferromagnetic", "kind_of_order_is_decided_in_this_method": true, "net_moment_μB_per_formula_unit": 0.0, "site_moments_μB": {"Ti": [0.46, -0.46], "Mn": [3.47, -3.47]}, "list_of_orders": [{"order": "the ground state's order (spins opposed in none of the Mn–Mn pairs at 3.18 Å and all at 6.21 Å)", "energy_meV_per_magnetic_atom": -33}, {"order": "spins opposed in half of the Mn–Mn pairs at 3.18 Å and all at 6.21 Å", "energy_meV_per_magnetic_atom": -0.1}, {"order": "parallel spins", "energy_meV_per_magnetic_atom": 0}, {"order": "spins opposed in half of the Mn–Mn pairs at 3.18 Å and none at 6.21 Å", "energy_meV_per_magnetic_atom": 45}, {"order": "spins opposed in all of the Mn–Mn pairs at 3.18 Å and all at 6.21 Å", "energy_meV_per_magnetic_atom": 131}]}, "structure": {"cell": {"a": 3.185, "c": 6.178}, "sites": [["Ti", "2g", 0, 0, 0.2414], ["Mo", "1c", 0.5, 0.5, 0], ["Mn", "1d", 0.5, 0.5, 0.5]], "relaxed_in": "r²SCAN", "starting_structure": "a calculated one from the Alexandria database"}, "ground_state": {"method": "r²SCAN", "program": "dft", "energy_above_hull_meV_per_atom": 28}, "notes_on_the_results": {"notes": ["By their coarse meshes of k-points, the list's energies can be several meV off.", "Another structure of this formula, one built by analogy with a form of Ti₂MoNi, in space group Fm-3m, lies 23 meV per atom below the crystal.", "Spins are parallel out to 4.50 Å, and opposed in all of the Mn–Mn pairs at 6.18 Å and in none at 6.37 Å. The spins form alternating (001) layers, 6.2 Å apart.", "This is the lowest state found from seven collinear starts. The list's distances and energies, per Mn, are from rougher runs with fewer k-points, on the structure relaxed from parallel spins. With the two compared states relaxed and with the full k-points, this state lies 33 meV per Mn below parallel spins. The list leaves out further states, from +136 up."]}}